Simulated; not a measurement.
{"formula": "TiTaMn2Rh2Al2", "space_group": "P-4m2", "property": "magnetic ground state among collinear orders", "method": {"name": "r²SCAN", "program": "dft", "known_error": "On metals of V to Ni other than oxides and halides in our tests, it told rightly whether a magnet has a net moment or is an antiferromagnet in 82 of 96, made strong magnets' net moments 14% too large on average, and gave moments to 13 of 22 that have no magnetic order. Its competing phases and elements may have used any of our builds. Put on one zero, their energies agreed within 0.13 meV per atom in nine of ten, but about one magnetic run in fifty ended in another state."}, "notes": ["The moments are spins alone, and a site's is that within a sphere whose radius is about 0.4 of its atom's shortest bond.", "A label such as Al1 counts that element's sites, in the structure's order.", "The values with spin–orbit coupling rest on a further run, with no atom moved and the spins started along c. All the others leave it out.", "In our tests r²SCAN made most magnetic metals' net moments too large, a few by over half. A weak moment can be several times too large, and even a large one may not be real."], "caution": "Some of these results are doubtful; see the notes after them.", "values": {"magnetic_order": "ferromagnetic", "kind_of_order_is_decided_in_this_method": true, "net_moment_μB_per_formula_unit": 1.0, "magnetisation_T": 0.11, "site_moments_μB": {"Ti": -0.06, "Ta": [-0.03, -0.11, -0.2], "Mn": [1.42, -0.13], "Al1": -0.02}, "spin_polarisation_at_fermi_level_percent": -97, "whole_band_gap_of_the_insulating_spin_eV": 0.34, "with_spin_orbit": {"sizes_of_spin_moments_μB": {"Ta": {"from": 0.03, "to": 0.2}, "Mn": {"from": 0.13, "to": 1.43}}, "net_spin_moment_μB_per_formula_unit": 1.0}, "without_it_on_the_same_k_points": {"sizes_of_spin_moments_μB": {"Ta": {"from": 0.03, "to": 0.2}, "Mn": {"from": 0.13, "to": 1.42}}, "net_spin_moment_μB_per_formula_unit": 1.0}}, "structure": {"cell": {"a": 4.277, "c": 5.985}, "sites": [["Ti", "1a", 0, 0, 0], ["Ta", "1c", 0.5, 0.5, 0.5], ["Mn", "2g", 0, 0.5, 0.2484], ["Rh", "2g", 0, 0.5, 0.7545], ["Al", "1b", 0.5, 0.5, 0], ["Al", "1d", 0, 0, 0.5]], "relaxed_in": "r²SCAN", "starting_structure": "a calculated one from the Open Quantum Materials Database"}, "ground_state": {"method": "r²SCAN", "program": "dft", "energy_above_hull_meV_per_atom": 83}, "notes_on_the_results": {"notes": ["By their coarse meshes of k-points, the list's energies can be several meV off.", "The polarisation is averaged over about 0.1 eV, and is negative since it favours the minority spin.", "This is the lowest state found from 17 collinear starts. The list's distances and energies, per magnetic atom, are from rougher runs with fewer k-points, on the structure relaxed from parallel spins. With the two compared states relaxed and with the full k-points, the best other state lies 20 meV per magnetic atom higher. The list leaves out further states, from +16.2 up. The atoms that count as magnetic here are half of the Mn.", "In its magnetic order, a distortion shifts atoms by up to 0.06 Å, which is averaged out in the structure that is given.", "It is a half-metal, with its gap in the majority spin."]}}